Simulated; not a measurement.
{"material": "CdSe₀.₉₃₇₅Te₀.₀₆₂₅/GaSb on GaSb(110)", "family": "junctions between semiconductors of different families", "design": {"substrate": "GaSb", "face": "110", "first": "CdSe0.9375Te0.0625", "second": "GaSb"}, "junction": "CdSe₀.₉₃₇₅Te₀.₀₆₂₅/GaSb on GaSb(110)", "substrate": "GaSb", "face": "110", "method": "VASP. Each layer is strained to the substrate's lattice and relaxed in r²SCAN+rVV10. Its band edges are HSE06's, plus the shift that spin–orbit coupling gives the valence edge in r²SCAN. A superlattice of the two, relaxed in r²SCAN, lines them up. An alloy's conduction edge is the centre of its lowest unfolded valley. Its valence edge comes from the centre of its cell's three top levels, split again by the standard three-band formula, with its parents' calculated splitting under this strain and the cell's own strength of spin–orbit coupling.", "check_against_measurements": {"summary": "Against 14 measured junctions between families, the barrier for holes missed by 0.38 eV on average and by up to 0.75. Ten have germanium or its tin alloy as one side, six of them from one laboratory, and all ten steps came out too large in size. Only two join a III–V to a II–VI, and both came out about 0.2 eV too small. The other two, with silicon and copper chloride, came out 0.6 eV too small, and silicon-rich layers were left out of these rules after that was seen. Ten were measured on (001), where the offset depends on the interface's make-up, and all were calculated on (110). Barriers for electrons missed by 0.34 on average, their changes were no better than predicting none, and the gaps weren't scored.", "properties": {"barrier for holes": {"bar": "missed, with values 0.38 eV off on average against a bar of 0.34, though its error in a change is 0.17 where predicting no change has 0.49", "least_change_taken_as_resolved": "0.65 eV"}}, "failed": {"barrier for electrons": "an error in a change of 0.34 eV, against a bar of 0.17 and 0.33 for predicting no change"}}, "limits": "The atoms are at rest and the interfaces abrupt. Each layer is taken as coherent and uniform, whether or not it could be grown so. This method's gaps are mostly too small, by up to about 0.3 eV in cubic III–V compounds, 0.5 in cubic II–VI ones and 0.9 in ZnO, so it can close a narrow gap that is really open. Real interfaces between families mix and dope each other, which is left out. Against the centre of the top levels in cells of 256 atoms, in r²SCAN without spin–orbit coupling, an alloy's valence edge was mostly within 0.04 eV, but up to 0.12 too low in alloys of very unlike anions, whose highest, partly localised level lay up to 0.18 above it. The small cell also mixes the valleys, so the conduction edge can lie 0.3 eV above the cell's lowest level, and is then uncertain by about 0.1.", "definition": "A barrier is the step in energy that a carrier meets in passing from the first layer into the second, as the mean of the superlattice's two interfaces. For electrons it is the second layer's conduction edge less the first's, and for holes the first layer's valence edge less the second's.", "barriers_eV": {"HSE06": {"electrons": 0.65, "holes": -1.269}, "HSE06 with spin–orbit coupling": {"electrons": 0.65, "holes": -1.36}}, "alignment_as_calculated": "of type III (a broken gap), with electrons in the first layer and holes in the second, whose edges overlap by 0.06 eV (within the method's error of touching)", "first_layer": {"material": "CdSe0.9375Te0.0625", "cell": "one special quasirandom structure of 32 atoms", "unstrained_a_by_Vegards_law_A": 6.141, "mean_strain_in_plane_percent": -0.52, "strain_along_growth_axis_percent": 0.54, "mean_tensile_stress_in_plane_GPa": -0.4, "mean_bond_lengths_A": {"Cd–Se": 2.647, "Cd–Te": 2.781}, "band_gap_eV": {"HSE06": 1.434, "HSE06 with spin–orbit coupling": 1.303}, "HSE06_valleys_above_conduction_edge_eV": {"Γ": [0.0], "L": [1.82, 1.82, 1.75, 1.75], "X": [2.42, 2.42, 2.39], "Δ": [2.52, 2.52, 2.49]}, "splitting_of_top_two_valence_bands_from_its_parents_under_this_strain_eV": 0.03, "small_cells_own_highest_level_above_the_valence_edge_eV": 0.002, "structure_before_relaxing": {"cell_A": [[8.639, 0.0, 0.0], [0.0, 12.218, 0.0], [0.0, 0.0, 8.712]], "symbols": ["Cd", "Se", "Cd", "Se", "Cd", "Se", "Cd", "Se", "Cd", "Se", "Cd", "Se", "Cd", "Se", "Cd", "Se", "Cd", "Se", "Cd", "Se", "Cd", "Se", "Cd", "Se", "Cd", "Se", "Cd", "Se", "Cd", "Se", "Cd", "Te"], "positions_A": [[0.0, 0.0, 1.089], [0.0, 1.527, 3.267], [2.16, 3.054, 3.267], [2.16, 4.582, 1.089], [0.0, 0.0, 5.445], [0.0, 1.527, 7.623], [2.16, 3.054, 7.623], [2.16, 4.582, 5.445], [0.0, 6.109, 1.089], [0.0, 7.636, 3.267], [2.16, 9.164, 3.267], [2.16, 10.691, 1.089], [0.0, 6.109, 5.445], [0.0, 7.636, 7.623], [2.16, 9.164, 7.623], [2.16, 10.691, 5.445], [4.32, 0.0, 1.089], [4.32, 1.527, 3.267], [6.48, 3.054, 3.267], [6.48, 4.582, 1.089], [4.32, 0.0, 5.445], [4.32, 1.527, 7.623], [6.48, 3.054, 7.623], [6.48, 4.582, 5.445], [4.32, 6.109, 1.089], [4.32, 7.636, 3.267], [6.48, 9.164, 3.267], [6.48, 10.691, 1.089], [4.32, 6.109, 5.445], [4.32, 7.636, 7.623], [6.48, 9.164, 7.623], [6.48, 10.691, 5.445]]}, "structure_after_relaxing": {"cell_A": [[8.639, 0.0, 0.0], [0.0, 12.218, 0.0], [0.0, 0.0, 8.731]], "symbols": ["Cd", "Se", "Cd", "Se", "Cd", "Se", "Cd", "Se", "Cd", "Se", "Cd", "Se", "Cd", "Se", "Cd", "Se", "Cd", "Se", "Cd", "Se", "Cd", "Se", "Cd", "Se", "Cd", "Se", "Cd", "Se", "Cd", "Se", "Cd", "Te"], "positions_A": [[0.005, 0.006, 1.091], [0.013, 1.551, 3.251], [2.16, 3.089, 3.267], [2.16, 4.574, 1.091], [0.091, 0.096, 5.457], [0.013, 1.551, 7.663], [2.16, 3.089, 7.647], [2.16, 4.58, 5.457], [0.007, 6.088, 1.091], [0.024, 7.599, 3.261], [2.16, 9.171, 3.27], [2.16, 10.684, 1.091], [-0.002, 6.111, 5.457], [0.024, 7.599, 7.653], [2.16, 9.171, 7.644], [2.16, 10.676, 5.457], [4.315, 0.006, 1.091], [4.307, 1.551, 3.251], [6.48, 3.065, 3.276], [6.48, 4.571, 1.091], [4.229, 0.096, 5.457], [4.307, 1.551, 7.663], [6.48, 3.065, 7.638], [6.48, 4.575, 5.457], [4.313, 6.088, 1.091], [4.296, 7.599, 3.261], [6.48, 9.082, 3.182], [6.48, 10.693, 1.091], [4.321, 6.111, 5.457], [4.296, 7.599, 7.653], [6.48, 9.082, 7.732], [6.48, 10.683, 5.457]]}}, "second_layer": {"material": "GaSb", "cell": "four atoms", "unstrained_a_by_Vegards_law_A": 6.109, "mean_strain_in_plane_percent": 0.0, "strain_along_growth_axis_percent": 0.0, "mean_tensile_stress_in_plane_GPa": -0.1, "mean_bond_lengths_A": {"Ga–Sb": 2.645}, "band_gap_eV": {"HSE06": 0.815, "HSE06 with spin–orbit coupling": 0.593}, "HSE06_valleys_above_conduction_edge_eV": {"Γ": [-0.0], "L": [0.19, 0.19, 0.19, 0.19], "Δ": [0.55, 0.55, 0.55], "X": [0.6, 0.6, 0.6]}, "r2SCAN_splitting_of_top_two_valence_bands_eV": 0.0, "structure_before_relaxing": {"cell_A": [[4.32, 0.0, 0.0], [0.0, 6.109, 0.0], [0.0, 0.0, 4.32]], "symbols": ["Ga", "Sb", "Ga", "Sb"], "positions_A": [[0.0, 0.0, 1.08], [0.0, 1.527, 3.24], [2.16, 3.054, 3.24], [2.16, 4.582, 1.08]]}, "structure_after_relaxing": {"cell_A": [[4.32, 0.0, 0.0], [0.0, 6.109, 0.0], [0.0, 0.0, 4.32]], "symbols": ["Ga", "Sb", "Ga", "Sb"], "positions_A": [[0.0, 0.0, 1.08], [0.0, 1.527, 3.24], [2.16, 3.054, 3.24], [2.16, 4.582, 1.08]]}}, "superlattice_before_relaxing": {"cell_A": [[8.639, 0.0, 0.0], [0.0, 12.218, 0.0], [0.0, 0.0, 34.741]], "symbols": ["Cd", "Se", "Cd", "Se", "Cd", "Se", "Cd", "Se", "Cd", "Se", "Cd", "Se", "Cd", "Se", "Cd", "Se", "Cd", "Se", "Cd", "Se", "Cd", "Se", "Cd", "Se", "Cd", "Se", "Cd", "Se", "Cd", "Se", "Cd", "Te", "Cd", "Se", "Cd", "Se", "Cd", "Se", "Cd", "Se", "Cd", "Se", "Cd", "Se", "Cd", "Se", "Cd", "Se", "Cd", "Se", "Cd", "Se", "Cd", "Se", "Cd", "Se", "Cd", "Se", "Cd", "Se", "Cd", "Se", "Cd", "Te", "Ga", "Sb", "Ga", "Sb", "Ga", "Sb", "Ga", "Sb", "Ga", "Sb", "Ga", "Sb", "Ga", "Sb", "Ga", "Sb", "Ga", "Sb", "Ga", "Sb", "Ga", "Sb", "Ga", "Sb", "Ga", "Sb", "Ga", "Sb", "Ga", "Sb", "Ga", "Sb", "Ga", "Sb", "Ga", "Sb", "Ga", "Sb", "Ga", "Sb", "Ga", "Sb", "Ga", "Sb", "Ga", "Sb", "Ga", "Sb", "Ga", "Sb", "Ga", "Sb", "Ga", "Sb", "Ga", "Sb", "Ga", "Sb", "Ga", "Sb", "Ga", "Sb", "Ga", "Sb"], "positions_A": [[0.005, 0.006, 1.091], [0.013, 1.551, 3.251], [2.16, 3.089, 3.267], [2.16, 4.574, 1.091], [0.091, 0.096, 5.457], [0.013, 1.551, 7.663], [2.16, 3.089, 7.647], [2.16, 4.58, 5.457], [0.007, 6.088, 1.091], [0.024, 7.599, 3.261], [2.16, 9.171, 3.27], [2.16, 10.684, 1.091], [8.638, 6.111, 5.457], [0.024, 7.599, 7.653], [2.16, 9.171, 7.644], [2.16, 10.676, 5.457], [4.315, 0.006, 1.091], [4.307, 1.551, 3.251], [6.48, 3.065, 3.276], [6.48, 4.571, 1.091], [4.229, 0.096, 5.457], [4.307, 1.551, 7.663], [6.48, 3.065, 7.638], [6.48, 4.575, 5.457], [4.313, 6.088, 1.091], [4.296, 7.599, 3.261], [6.48, 9.082, 3.182], [6.48, 10.693, 1.091], [4.321, 6.111, 5.457], [4.296, 7.599, 7.653], [6.48, 9.082, 7.732], [6.48, 10.683, 5.457], [0.005, 0.006, 9.823], [0.013, 1.551, 11.982], [2.16, 3.089, 11.999], [2.16, 4.574, 9.823], [0.091, 0.096, 14.188], [0.013, 1.551, 16.394], [2.16, 3.089, 16.378], [2.16, 4.58, 14.188], [0.007, 6.088, 9.823], [0.024, 7.599, 11.992], [2.16, 9.171, 12.001], [2.16, 10.684, 9.823], [8.638, 6.111, 14.188], [0.024, 7.599, 16.384], [2.16, 9.171, 16.375], [2.16, 10.676, 14.188], [4.315, 0.006, 9.823], [4.307, 1.551, 11.982], [6.48, 3.065, 12.007], [6.48, 4.571, 9.823], [4.229, 0.096, 14.188], [4.307, 1.551, 16.394], [6.48, 3.065, 16.369], [6.48, 4.575, 14.188], [4.313, 6.088, 9.823], [4.296, 7.599, 11.992], [6.48, 9.082, 11.913], [6.48, 10.693, 9.823], [4.321, 6.111, 14.188], [4.296, 7.599, 16.384], [6.48, 9.082, 16.463], [6.48, 10.683, 14.188], [0.0, -0.0, 18.542], [0.0, 1.527, 20.702], [2.16, 3.054, 20.702], [2.16, 4.582, 18.542], [0.0, -0.0, 22.862], [0.0, 1.527, 25.022], [2.16, 3.054, 25.022], [2.16, 4.582, 22.862], [0.0, -0.0, 27.182], [0.0, 1.527, 29.342], [2.16, 3.054, 29.342], [2.16, 4.582, 27.182], [0.0, -0.0, 31.502], [0.0, 1.527, 33.661], [2.16, 3.054, 33.661], [2.16, 4.582, 31.502], [0.0, 6.109, 18.542], [0.0, 7.636, 20.702], [2.16, 9.164, 20.702], [2.16, 10.691, 18.542], [0.0, 6.109, 22.862], [0.0, 7.636, 25.022], [2.16, 9.164, 25.022], [2.16, 10.691, 22.862], [0.0, 6.109, 27.182], [0.0, 7.636, 29.342], [2.16, 9.164, 29.342], [2.16, 10.691, 27.182], [0.0, 6.109, 31.502], [0.0, 7.636, 33.661], [2.16, 9.164, 33.661], [2.16, 10.691, 31.502], [4.32, -0.0, 18.542], [4.32, 1.527, 20.702], [6.48, 3.054, 20.702], [6.48, 4.582, 18.542], [4.32, -0.0, 22.862], [4.32, 1.527, 25.022], [6.48, 3.054, 25.022], [6.48, 4.582, 22.862], [4.32, -0.0, 27.182], [4.32, 1.527, 29.342], [6.48, 3.054, 29.342], [6.48, 4.582, 27.182], [4.32, -0.0, 31.502], [4.32, 1.527, 33.661], [6.48, 3.054, 33.661], [6.48, 4.582, 31.502], [4.32, 6.109, 18.542], [4.32, 7.636, 20.702], [6.48, 9.164, 20.702], [6.48, 10.691, 18.542], [4.32, 6.109, 22.862], [4.32, 7.636, 25.022], [6.48, 9.164, 25.022], [6.48, 10.691, 22.862], [4.32, 6.109, 27.182], [4.32, 7.636, 29.342], [6.48, 9.164, 29.342], [6.48, 10.691, 27.182], [4.32, 6.109, 31.502], [4.32, 7.636, 33.661], [6.48, 9.164, 33.661], [6.48, 10.691, 31.502]]}, "superlattice_after_relaxing": {"cell_A": [[8.639, 0.0, 0.0], [0.0, 12.218, 0.0], [0.0, 0.0, 34.741]], "symbols": ["Cd", "Se", "Cd", "Se", "Cd", "Se", "Cd", "Se", "Cd", "Se", "Cd", "Se", "Cd", "Se", "Cd", "Se", "Cd", "Se", "Cd", "Se", "Cd", "Se", "Cd", "Se", "Cd", "Se", "Cd", "Se", "Cd", "Se", "Cd", "Te", "Cd", "Se", "Cd", "Se", "Cd", "Se", "Cd", "Se", "Cd", "Se", "Cd", "Se", "Cd", "Se", "Cd", "Se", "Cd", "Se", "Cd", "Se", "Cd", "Se", "Cd", "Se", "Cd", "Se", "Cd", "Se", "Cd", "Se", "Cd", "Te", "Ga", "Sb", "Ga", "Sb", "Ga", "Sb", "Ga", "Sb", "Ga", "Sb", "Ga", "Sb", "Ga", "Sb", "Ga", "Sb", "Ga", "Sb", "Ga", "Sb", "Ga", "Sb", "Ga", "Sb", "Ga", "Sb", "Ga", "Sb", "Ga", "Sb", "Ga", "Sb", "Ga", "Sb", "Ga", "Sb", "Ga", "Sb", "Ga", "Sb", "Ga", "Sb", "Ga", "Sb", "Ga", "Sb", "Ga", "Sb", "Ga", "Sb", "Ga", "Sb", "Ga", "Sb", "Ga", "Sb", "Ga", "Sb", "Ga", "Sb", "Ga", "Sb", "Ga", "Sb"], "positions_A": [[0.004, -0.099, 1.051], [0.019, 1.35, 3.287], [2.16, 2.892, 3.217], [2.16, 4.419, 1.024], [0.086, -0.115, 5.487], [0.012, 1.343, 7.683], [2.16, 2.884, 7.616], [2.16, 4.37, 5.423], [0.001, 6.001, 1.014], [0.026, 7.375, 3.287], [2.16, 8.945, 3.243], [2.16, 10.518, 1.069], [8.637, 5.904, 5.49], [0.023, 7.398, 7.672], [2.16, 8.973, 7.615], [2.16, 10.468, 5.423], [4.316, -0.098, 1.051], [4.301, 1.35, 3.287], [6.48, 2.85, 3.248], [6.48, 4.41, 1.059], [4.234, -0.115, 5.487], [4.308, 1.343, 7.683], [6.48, 2.862, 7.613], [6.48, 4.366, 5.43], [4.319, 6.001, 1.014], [4.294, 7.375, 3.287], [6.48, 8.844, 3.109], [6.48, 10.523, 1.028], [4.322, 5.904, 5.49], [4.296, 7.398, 7.672], [6.479, 8.89, 7.68], [6.48, 10.466, 5.385], [0.003, -0.198, 9.848], [0.012, 1.338, 12.014], [2.16, 2.878, 11.97], [2.16, 4.366, 9.799], [0.084, -0.128, 14.222], [0.014, 1.395, 16.424], [2.16, 3.002, 16.447], [2.16, 4.366, 14.162], [0.007, 5.887, 9.845], [0.023, 7.388, 12.021], [2.16, 8.961, 11.964], [2.16, 10.479, 9.799], [8.637, 5.892, 14.22], [0.023, 7.442, 16.418], [2.16, 9.078, 16.418], [2.16, 10.468, 14.146], [4.316, -0.197, 9.848], [4.307, 1.338, 12.014], [6.479, 2.855, 11.972], [6.479, 4.366, 9.799], [4.236, -0.127, 14.222], [4.306, 1.394, 16.424], [6.479, 2.972, 16.421], [6.48, 4.364, 14.151], [4.312, 5.887, 9.845], [4.297, 7.388, 12.021], [6.48, 8.874, 11.877], [6.48, 10.483, 9.79], [4.322, 5.892, 14.22], [4.297, 7.442, 16.418], [6.48, 8.982, 16.541], [6.48, 10.457, 14.165], [0.003, 0.129, 18.56], [-0.002, 1.734, 20.675], [2.16, 3.256, 20.748], [2.16, 4.734, 18.586], [-0.0, 0.204, 22.838], [0.001, 1.735, 25.002], [2.16, 3.262, 25.052], [2.16, 4.787, 22.894], [0.0, 0.205, 27.158], [0.001, 1.732, 29.318], [2.16, 3.259, 29.371], [2.16, 4.787, 27.208], [0.001, 0.215, 31.476], [-0.002, 1.669, 33.66], [2.16, 3.164, 33.632], [2.16, 4.789, 31.534], [0.003, 6.227, 18.577], [-0.004, 7.855, 20.673], [2.16, 9.378, 20.729], [2.16, 10.842, 18.546], [0.0, 6.316, 22.831], [0.0, 7.84, 25.001], [2.16, 9.367, 25.048], [2.16, 10.895, 22.889], [0.0, 6.312, 27.157], [0.001, 7.837, 29.317], [2.16, 9.366, 29.375], [2.16, 10.895, 27.207], [0.001, 6.322, 31.478], [-0.004, 7.793, 33.651], [2.16, 9.29, 33.649], [2.16, 10.901, 31.539], [4.317, 0.129, 18.56], [4.322, 1.734, 20.675], [6.48, 3.266, 20.732], [6.48, 4.732, 18.554], [4.32, 0.204, 22.838], [4.319, 1.735, 25.002], [6.48, 3.26, 25.048], [6.48, 4.787, 22.888], [4.319, 0.205, 27.158], [4.319, 1.732, 29.318], [6.48, 3.258, 29.375], [6.48, 4.786, 27.207], [4.319, 0.215, 31.476], [4.322, 1.669, 33.66], [6.48, 3.174, 33.649], [6.48, 4.79, 31.541], [4.317, 6.227, 18.578], [4.324, 7.855, 20.673], [6.48, 9.391, 20.754], [6.48, 10.846, 18.575], [4.32, 6.316, 22.831], [4.319, 7.84, 25.001], [6.48, 9.364, 25.058], [6.48, 10.898, 22.91], [4.32, 6.312, 27.157], [4.319, 7.837, 29.317], [6.48, 9.363, 29.368], [6.48, 10.896, 27.208], [4.319, 6.321, 31.478], [4.323, 7.793, 33.651], [6.48, 9.299, 33.619], [6.48, 10.906, 31.519]]}, "run_times": ["r²SCAN+rVV10 relaxation of a strained layer in VASP, 2 runs (4 to 32 atoms): 118 to 1,264 s each on 16 vCPUs (AMD EPYC).", "r²SCAN and HSE06 levels of a strained layer in VASP, 2 runs (4 to 32 atoms): 167 to 2,377 s each on 16 vCPUs (AMD EPYC, Intel Xeon).", "r²SCAN levels of a strained layer, without and with spin–orbit coupling, in VASP, 2 runs (4 to 32 atoms): 142 to 723 s each on 16 vCPUs (AMD EPYC).", "r²SCAN relaxation of the superlattice in VASP (128 atoms): 3,909 s on 60 vCPUs (AMD EPYC)."]}